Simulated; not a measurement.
{"formula": "Sc5Si2Bi", "space_group": "I4/mcm", "property": "relaxed structure and formation energy", "method": {"name": "r²SCAN", "program": "our DFT code", "known_error": "On alloys and other crystals with few anions or none in our tests, it missed measured formation enthalpies by 0.05 eV per atom and volumes by 1.5% on average. Its competing phases and elements may have used any of our builds. Put on one zero, their energies agreed within 0.13 meV per atom in nine of ten, but about one magnetic run in fifty ended in another state."}, "notes": ["A learned potential took the relaxation's first steps, and DFT finished it. No distortion of lower symmetry was looked for, except any that an order of spins or orbitals brings, so the crystal may be unstable against one.", "The values with spin–orbit coupling rest on a further run, with no atom moved and the spins started along c. All the others leave it out. In our tests on six compounds, our DFT code and VASP differed by 0.01 eV per atom on average in the coupling's effect on the formation energy.", "The hull is built from a list of measured and predicted phases of these elements, in the same method. Most of those were relaxed by a learned potential and then loosely by DFT, which in a few left the potential's cell as it was.", "In our tests the cohesive energies of 22 transition metals missed by 0.4 eV per atom on average, and a compound carries its elements' errors in proportion.", "Without spin–orbit coupling, which lowers free atoms of Tl, Pb, Bi and Po, the cohesive energy is too high.", "The states at the Fermi level are averaged over about 0.1 eV.", "A label such as Sc1 counts that element's sites, in the structure's order.", "The formation energy is relative to hcp Sc (ferromagnetic in r²SCAN, unlike the real metal; the moments lower that metal by about 40 meV per Sc atom), diamond Si and rhombohedral Bi.", "Our list of phases has no other structure of this formula, so none was compared.", "r²SCAN can give a metal moments that are too large, or that the real one lacks, and can choose the wrong order."], "structure": {"cell": {"a": 7.235, "c": 12.996}, "sites": [["Sc", "4c", 0, 0, 0], ["Sc", "16l", 0.1611, 0.6611, 0.1387], ["Si", "8h", 0.3634, 0.8634, 0], ["Bi", "4a", 0, 0, 0.25]], "relaxed_in": "r²SCAN", "before_relaxation": {"source": "a calculated one from the Alexandria database", "space_group": "I4/mcm", "cell": {"a": 7.262, "c": 12.942}, "sites": [["Sc", "4c", 0, 0, 0], ["Sc", "16l", 0.1591, 0.6591, 0.1383], ["Si", "8h", 0.3618, 0.8618, 0], ["Bi", "4a", 0, 0, 0.25]]}}, "values": {"formation_energy_eV_per_atom": -0.753, "energy_above_hull_meV_per_atom": 24, "cohesive_energy_eV_per_atom": 4.72, "band_gap_eV": 0.0, "states_at_fermi_level_per_eV_per_atom": 0.73, "unenhanced_sommerfeld_coefficient_mJ_per_K2_per_mol_of_atoms": 1.71, "density_g_per_cm3": 4.78, "volume_Å3_per_atom": 21.26, "magnetic_order": "ferromagnetic", "kind_of_order_is_decided_in_this_method": true, "net_moment_μB_per_formula_unit": 2.1, "formation_energy_with_spin_orbit_eV_per_atom": -0.741, "band_gap_with_spin_orbit_eV": 0.0, "states_at_fermi_level_with_spin_orbit_per_eV_per_atom": 0.74, "dimensions_of_bonding": 3, "is_polar": false, "nearest_neighbours_Å": {"Sc–Si": 2.74, "Sc–Bi": 3.08}, "neighbours": {"Sc1": "4 Si at 2.81 Å, 2 Bi at 3.25 Å and 8 Sc at 3.26 Å", "Sc2": "3 Si (1 at 2.74 and 2 at 2.81 Å), 2 Bi at 3.08 Å and 4 Sc (2 at 3.26, 1 at 3.30 and 1 at 3.42 Å)", "Si": "8 Sc (2 at 2.74 and 6 at 2.81 Å) and 1 Si at 2.79 Å", "Bi": "10 Sc (8 at 3.08 and 2 at 3.25 Å)"}, "lowest_mixture_of_other_formulas": [{"formula": "Sc5Si3", "space_group": "P6_3/mcm", "share_of_atoms": 0.667, "formation_energy_eV_per_atom": -0.81, "structure_is_from": "the Materials Project"}, {"formula": "Sc5Bi3", "space_group": "Pnma", "share_of_atoms": 0.333, "formation_energy_eV_per_atom": -0.711, "structure_is_from": "the Materials Project"}], "energy_above_that_mixture_meV_per_atom": 24}, "run_times": {"relaxation_and_ground_state": ["The learned potential PET-MAD, first guess at the structure, which DFT may not use (16 atoms): 11 s on 4 vCPUs (AMD EPYC).", "Our DFT code, r²SCAN single point, 3 runs (16 atoms): from 13 s (147 k-points, light settings) to 25 s (128 k-points, spin-polarised, light settings) on 4 vCPUs (AMD EPYC), summing to 53 s.", "Our DFT code, r²SCAN single point, 13 runs (spin-polarised): from 10 s (16 atoms, 147 k-points, light settings) to 41 s (32 atoms, 64 k-points, light settings) on 16 vCPUs (AMD EPYC), summing to 5.2 min.", "Our DFT code, r²SCAN relaxation, 2 runs (spin-polarised): 24 s (16 atoms, 5×5×5 k-mesh, 6 steps) and 49 s (32 atoms, 75 k-points, 2 steps) on 16 vCPUs (AMD EPYC).", "Our DFT code, r²SCAN single point, 5 runs (16 atoms, 147 k-points, spin-polarised, light settings): 46 s to 2.1 min each on 16 vCPUs (AMD EPYC), summing to 5.8 min.", "Our DFT code, r²SCAN single point with band energies (16 atoms, 256 k-points, bands at 70 k-points, spin-polarised): 32 s on 16 vCPUs (AMD EPYC).", "Our DFT code, r²SCAN single point with density of states (16 atoms, 75 k-points, 600-point k-mesh for the density of states, spin-polarised): 21 s on 16 vCPUs (AMD EPYC).", "Our DFT code, r²SCAN+SOC single point with density of states (16 atoms, 75 k-points, 600-point k-mesh for the density of states): 45 s on 16 vCPUs (AMD EPYC).", "Together these used 3.8 vCPU-hours."]}}